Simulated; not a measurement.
{"material": "amorphous Si₀.₈Al₀.₂O₀.₇₆N₀.₇₆ on GaN", "family": "amorphous insulators on GaN and silicon carbide", "design": {"channel": "GaN", "host": "Si", "guest": "Al", "share": 0.2, "nitrogen": 0.5}, "what": "one cell of amorphous Si₀.₈Al₀.₂O₀.₇₆N₀.₇₆", "formula": "Al10N38O38Si40", "method": "Quenched from the melt with the learned potential PET-MAD, which also gave the vibrations, and relaxed with its cell in r²SCAN (our DFT code). The gap with vibrations is from one snapshot, so its difference from the gap at rest is noisy. A gap is at Γ. It passes over one filled level for every 20 anions, and up to as many empty ones that are spread over fewer than ten atoms. The optical permittivity is from r²SCAN in VASP.", "check_against_measurements": {"summary": "Barriers for holes were compared with 18 photoemission values from three groups, mostly of simple oxides on GaN. A change of insulator within one group's values was 0.63 eV off, against 1.03 eV for predicting no change, but among the metal oxides alone it was hardly better than predicting no change. Barriers for electrons failed the same check (1.6 eV off, no better than no change), and oxynitrides, the interface's own dipole and the other properties are unchecked.", "properties": {"barrier for holes": {"bar": "missed, with an error in a change of 0.63 eV, where 0.5 was allowed and predicting no change gives 1.03", "least_change_taken_as_resolved": "0.65 eV"}}, "failed": {"barrier for electrons": "an error in a change of 1.63 eV, against a bar of 0.50 and 1.60 for predicting no change"}}, "known_limit": "Against 12 measured cases on GaN and SiC, ten of this method's conduction edges were within about 0.8 eV, as often high as low. MgO's was about 3 eV too low, and that of an oxide of Al and Ti 1.5 eV too high. So a change in the barrier for electrons between insulators was no better than predicting none.", "caveats": ["By our own rule, a cell is partly crystallised if its cations' strongest Bragg peak is over half a perfect crystal's. Glassy ones have 0.15 to 0.4 of it, and some lie between.", "The hybrid's gaps of these glasses can miss those of real films by about 2 eV either way. Silica's is 9.9 eV against a measured 8.9 (Afanas'ev and Stesmans, 2000), and MgO's barriers on GaN are 2.3 eV for holes and 0.1 for electrons, against a measured 1.2 and 2.8 (Supardan and colleagues, 2019)."], "quench_ps": 13.8, "partly_crystallised": false, "density_g_cm3": 2.688, "optical_permittivity_zz": 3.058, "gap_ev": {"r2scan": 3.725, "hse06": 4.66, "dielectric_dependent_pbe0": 6.104, "dielectric_dependent_pbe0_with_vibrations": 5.924}, "cations": {"Al": {"anions_around": 4.2, "median_bond_angstrom": 1.865}, "Si": {"anions_around": 4.0, "median_bond_angstrom": 1.697}}, "largest_force_left_ev_angstrom": 0.05, "structure_from_learned_potential": {"lattice_angstrom": [[11.664, 0.0, 0.0], [0.0, 11.664, 0.0], [0.0, 0.0, 11.664]], "sites_fractional": [["Al", 0.6621, 0.7867, 0.6693], ["Si", 0.7419, 0.5337, 0.0724], ["N", 0.4872, 0.2737, 0.721], ["N", 0.1082, 0.1706, 0.503], ["Si", 0.0128, 0.3798, 0.8395], ["Al", 0.2873, 0.4875, 0.5238], ["O", 0.704, 0.3574, 0.6399], ["Si", 0.4029, 0.5764, 0.2988], ["Si", 0.4235, 0.2635, 0.5937], ["N", 0.7065, 0.2103, 0.4624], ["N", 0.3654, 0.636, 0.8512], ["N", 0.2132, 0.9698, 0.5805], ["Si", 0.1195, 0.6772, 0.5755], ["O", 0.928, 0.7207, 0.2819], ["Al", 0.4793, 0.4007, 0.0678], ["N", 0.2596, 0.1516, 0.7611], ["Al", 0.5263, 0.5938, 0.6722], ["N", 0.3229, 0.0509, 0.9896], ["Si", 0.3128, 0.9121, 0.9459], ["O", 0.0751, 0.9509, 0.3959], ["N", 0.5491, 0.6865, 0.0016], ["N", 0.2869, 0.5134, 0.3712], ["Si", 0.6128, 0.317, 0.4161], ["O", 0.0937, 0.5752, 0.2647], ["N", 0.6389, 0.9181, 0.7697], ["N", 0.3044, 0.9565, 0.2959], ["N", 0.4553, 0.4679, 0.2167], ["Si", 0.5218, 0.2142, 0.8564], ["Si", 0.4998, 0.9504, 0.7863], ["O", 0.5251, 0.8942, 0.323], ["O", 0.1491, 0.0616, 0.2145], ["Si", 0.2208, 0.085, 0.8862], ["O", 0.3817, 0.5713, 0.6228], ["N", 0.8121, 0.1477, 0.6941], ["O", 0.7512, 0.6419, 0.3832], ["Al", 0.0009, 0.2611, 0.4131], ["Si", 0.8662, 0.3158, 0.0686], ["O", 0.1124, 0.1419, 0.9547], ["N", 0.4024, 0.9409, 0.674], ["Si", 0.2628, 0.5905, 0.7168], ["O", 0.7649, 0.2293, 0.0941], ["N", 0.2614, 0.7951, 0.0179], ["Si", 0.6081, 0.3604, 0.7463], ["Si", 0.743, 0.9335, 0.8711], ["Si", 0.7907, 0.7148, 0.2749], ["O", 0.9107, 0.2813, 0.5429], ["O", 0.3661, 0.1676, 0.1728], ["Si", 0.1565, 0.936, 0.2821], ["O", 0.8561, 0.4502, 0.0997], ["Si", 0.6566, 0.7594, 0.0582], ["N", 0.3578, 0.7172, 0.2463], ["Si", 0.3113, 0.8607, 0.5862], ["O", 0.9885, 0.2638, 0.1219], ["O", 0.5062, 0.6268, 0.381], ["N", 0.3637, 0.1381, 0.5481], ["N", 0.5345, 0.4825, 0.7888], ["Si", 0.5931, 0.4272, 0.243], ["N", 0.4619, 0.2558, 0.9823], ["Si", 0.4849, 0.7283, 0.885], ["O", 0.8956, 0.1891, 0.3305], ["Al", 0.874, 0.7669, 0.6409], ["N", 0.9154, 0.2866, 0.9209], ["N", 0.0662, 0.2967, 0.736], ["N", 0.6473, 0.4547, 0.3822], ["Si", 0.245, 0.6741, 0.9356], ["Al", 0.6877, 0.101, 0.0939], ["O", 0.2055, 0.9472, 0.8563], ["Si", 0.8508, 0.9961, 0.6636], ["Si", 0.7788, 0.2477, 0.5885], ["N", 0.2875, 0.3328, 0.5696], ["N", 0.7873, 0.8821, 0.5919], ["O", 0.3683, 0.8158, 0.4673], ["O", 0.968, 0.5027, 0.7978], ["N", 0.6351, 0.441, 0.1021], ["N", 0.738, 0.6648, 0.1468], ["O", 0.2707, 0.203, 0.35], ["N", 0.6579, 0.2742, 0.8529], ["O", 0.745, 0.0596, 0.9457], ["N", 0.1151, 0.3839, 0.9578], ["O", 0.0873, 0.3729, 0.3663], ["N", 0.9814, 0.0323, 0.6111], ["O", 0.5018, 0.3233, 0.4971], ["Si", 0.2494, 0.2121, 0.4851], ["Si", 0.0206, 0.633, 0.7932], ["N", 0.1356, 0.7991, 0.2283], ["Si", 0.309, 0.0567, 0.6561], ["Si", 0.6463, 0.9211, 0.2591], ["Si", 0.0909, 0.018, 0.5191], ["O", 0.0899, 0.7145, 0.4457], ["N", 0.4354, 0.8661, 0.888], ["O", 0.5414, 0.7211, 0.7538], ["Si", 0.22, 0.4518, 0.0412], ["Si", 0.395, 0.8443, 0.3322], ["O", 0.5449, 0.0703, 0.0809], ["O", 0.63, 0.8778, 0.1281], ["O", 0.2051, 0.408, 0.1715], ["O", 0.8635, 0.9508, 0.7993], ["N", 0.0063, 0.7001, 0.6625], ["O", 0.2098, 0.6049, 0.0618], ["N", 0.705, 0.0571, 0.2533], ["O", 0.782, 0.7085, 0.7487], ["O", 0.2899, 0.4448, 0.7729], ["Al", 0.0007, 0.1914, 0.6398], ["Si", 0.4271, 0.1333, 0.0526], ["O", 0.7646, 0.5759, 0.9392], ["N", 0.754, 0.8129, 0.9555], ["Si", 0.7655, 0.1504, 0.3408], ["N", 0.1609, 0.634, 0.827], ["Si", 0.1695, 0.4614, 0.2981], ["O", 0.5, 0.0804, 0.8346], ["Si", 0.2812, 0.1007, 0.2556], ["Si", 0.0589, 0.7008, 0.3098], ["Si", 0.633, 0.5939, 0.4391], ["Al", 0.2214, 0.309, 0.7209], ["N", 0.6324, 0.6442, 0.5736], ["N", 0.3547, 0.4522, 0.9876], ["O", 0.2382, 0.7475, 0.6339], ["O", 0.7482, 0.8426, 0.3072], ["O", 0.5971, 0.2835, 0.2791], ["Al", 0.787, 0.1884, 0.853], ["N", 0.1689, 0.5468, 0.6073], ["Si", 0.0514, 0.2551, 0.9989], ["O", 0.9498, 0.7004, 0.8919], ["Si", 0.8105, 0.697, 0.8876], ["Si", 0.2469, 0.7361, 0.1518], ["Si", 0.4015, 0.4868, 0.8559]]}, "structure_after_r2scan": {"lattice_angstrom": [[11.549, -0.392, -0.109], [-0.392, 11.63, -0.38], [-0.109, -0.38, 11.681]], "sites_fractional": [["Al", 0.66, 0.7991, 0.6888], ["Si", 0.747, 0.5392, 0.0739], ["N", 0.4904, 0.2779, 0.7248], ["N", 0.1078, 0.1632, 0.5026], ["Si", 0.0132, 0.3774, 0.8406], ["Al", 0.2834, 0.4835, 0.519], ["O", 0.7153, 0.3606, 0.6505], ["Si", 0.4081, 0.5795, 0.3023], ["Si", 0.4271, 0.2704, 0.5952], ["N", 0.7081, 0.2218, 0.4573], ["N", 0.358, 0.6363, 0.8454], ["N", 0.2085, 0.9672, 0.5757], ["Si", 0.1039, 0.6617, 0.5742], ["O", 0.9302, 0.7151, 0.2745], ["Al", 0.4814, 0.4085, 0.0668], ["N", 0.2568, 0.1494, 0.7629], ["Al", 0.5333, 0.5903, 0.6679], ["N", 0.3182, 0.0553, 0.9863], ["Si", 0.302, 0.9132, 0.9438], ["O", 0.073, 0.9398, 0.3886], ["N", 0.5492, 0.6906, 0.9815], ["N", 0.2894, 0.5174, 0.3702], ["Si", 0.6153, 0.3236, 0.4146], ["O", 0.087, 0.5576, 0.2579], ["N", 0.6359, 0.9259, 0.7867], ["N", 0.3116, 0.9517, 0.2997], ["N", 0.4615, 0.4727, 0.2185], ["Si", 0.5215, 0.2234, 0.8597], ["Si", 0.4946, 0.9555, 0.7888], ["O", 0.5351, 0.8966, 0.3403], ["O", 0.1576, 0.0404, 0.208], ["Si", 0.2146, 0.0827, 0.8847], ["O", 0.3821, 0.5688, 0.622], ["N", 0.8116, 0.1469, 0.6887], ["O", 0.752, 0.6686, 0.3876], ["Al", 0.0103, 0.2578, 0.4204], ["Si", 0.8722, 0.3279, 0.0731], ["O", 0.1098, 0.1437, 0.9547], ["N", 0.3972, 0.9436, 0.6733], ["Si", 0.2578, 0.5805, 0.7173], ["O", 0.7697, 0.2449, 0.1158], ["N", 0.2601, 0.7961, 0.0201], ["Si", 0.6165, 0.3683, 0.7533], ["Si", 0.7491, 0.9425, 0.8829], ["Si", 0.7934, 0.7294, 0.274], ["O", 0.916, 0.2795, 0.5454], ["O", 0.3818, 0.1581, 0.1802], ["Si", 0.1604, 0.9233, 0.2813], ["O", 0.8647, 0.4656, 0.0981], ["Si", 0.6553, 0.7626, 0.0569], ["N", 0.3678, 0.715, 0.2448], ["Si", 0.2995, 0.8579, 0.5831], ["O", 0.9955, 0.2795, 0.1223], ["O", 0.5121, 0.6313, 0.3946], ["N", 0.3646, 0.1388, 0.5492], ["N", 0.5409, 0.4912, 0.787], ["Si", 0.596, 0.4279, 0.2432], ["N", 0.4616, 0.2607, 0.9873], ["Si", 0.4785, 0.738, 0.8754], ["O", 0.9032, 0.1846, 0.331], ["Al", 0.8273, 0.7093, 0.6168], ["N", 0.9149, 0.2862, 0.9241], ["N", 0.0646, 0.291, 0.7375], ["N", 0.6572, 0.4617, 0.3815], ["Si", 0.2381, 0.6732, 0.9311], ["Al", 0.6891, 0.1132, 0.0962], ["O", 0.1916, 0.9409, 0.856], ["Si", 0.8502, 0.9799, 0.6642], ["Si", 0.7812, 0.2499, 0.5907], ["N", 0.291, 0.3317, 0.5686], ["N", 0.7805, 0.8588, 0.6017], ["O", 0.3617, 0.8123, 0.4665], ["O", 0.957, 0.4924, 0.8043], ["N", 0.6402, 0.4418, 0.1047], ["N", 0.732, 0.6737, 0.1472], ["O", 0.2739, 0.1956, 0.3501], ["N", 0.6626, 0.2841, 0.8576], ["O", 0.7521, 0.0736, 0.9534], ["N", 0.1187, 0.3864, 0.955], ["O", 0.0983, 0.3656, 0.3657], ["N", 0.975, 0.0235, 0.604], ["O", 0.5122, 0.3325, 0.5053], ["Si", 0.2512, 0.2046, 0.4844], ["Si", 0.0064, 0.626, 0.7859], ["N", 0.1424, 0.7818, 0.2296], ["Si", 0.3097, 0.058, 0.6547], ["Si", 0.6477, 0.9246, 0.2612], ["Si", 0.0861, 0.0106, 0.5154], ["O", 0.0816, 0.696, 0.4437], ["N", 0.4247, 0.8706, 0.8838], ["O", 0.5278, 0.7286, 0.7398], ["Si", 0.2292, 0.4536, 0.0383], ["Si", 0.3998, 0.8451, 0.338], ["O", 0.5477, 0.0718, 0.0642], ["O", 0.611, 0.8707, 0.1349], ["O", 0.2161, 0.4079, 0.1651], ["O", 0.8647, 0.9645, 0.8046], ["N", 0.9778, 0.6698, 0.6499], ["O", 0.2131, 0.6025, 0.0567], ["N", 0.6989, 0.0638, 0.2478], ["O", 0.7657, 0.7096, 0.7626], ["O", 0.2881, 0.4429, 0.7715], ["Al", 0.9895, 0.1825, 0.64], ["Si", 0.4313, 0.1364, 0.0521], ["O", 0.7657, 0.5831, 0.9444], ["N", 0.7624, 0.8262, 0.9675], ["Si", 0.7688, 0.1572, 0.339], ["N", 0.1515, 0.6314, 0.8186], ["Si", 0.1721, 0.4569, 0.2923], ["O", 0.4979, 0.0885, 0.8328], ["Si", 0.2906, 0.0902, 0.255], ["Si", 0.0586, 0.6856, 0.3057], ["Si", 0.6414, 0.5993, 0.4403], ["Al", 0.22, 0.3008, 0.7196], ["N", 0.66, 0.6329, 0.5821], ["N", 0.3639, 0.4599, 0.9839], ["O", 0.2206, 0.7487, 0.6292], ["O", 0.7619, 0.8617, 0.2998], ["O", 0.5873, 0.2867, 0.2782], ["Al", 0.7849, 0.1917, 0.8491], ["N", 0.1639, 0.5375, 0.6024], ["Si", 0.0512, 0.2583, 0.997], ["O", 0.9509, 0.7061, 0.8869], ["Si", 0.811, 0.7062, 0.8946], ["Si", 0.255, 0.7319, 0.1501], ["Si", 0.4068, 0.4947, 0.854]]}, "run_times": ["r²SCAN and HSE06 on the channel's crystal in our DFT code (4 atoms): 11 s on 16 vCPUs (Intel Xeon).", "melt, quench and vibrations of the glass with PET-MAD, 6 runs (126 atoms): 1,090 to 1,171 s each on 4 vCPUs (Intel Xeon).", "r²SCAN relaxation of the glass in our DFT code, 5 runs (126 atoms): 115 to 308 s each on 16 vCPUs (AMD EPYC, Intel Xeon).", "levels of the glass in our DFT code, once with HSE06 and twice with dielectric-dependent PBE0, 5 runs (126 atoms): 149 to 231 s each on 16 vCPUs (AMD EPYC).", "r²SCAN relaxation of the glass in our DFT code, with no result: 765 s on 16 vCPUs (Intel Xeon).", "melt and quench of the insulator on the channel with PET-MAD, 10 runs (314 atoms): 1,015 to 2,697 s each on 16 vCPUs (AMD EPYC, Intel Xeon).", "r²SCAN relaxation of the stack in our DFT code, 10 runs (404 atoms): 300 to 1,037 s each on 16 vCPUs (AMD EPYC, Intel Xeon)."]}